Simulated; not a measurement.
{"step": "MoBr4* + Si* → MoBr3* + SiBr*", "covered_by": "Si*, 24 in the cell, or 17.7 a nm²", "face": "Mo₃Si(110)", "about": "Part of a network of reactions for the thermal atomic layer deposition of Mo3Si on itself. The slab was cut from the crystal at rev-vdW-DF2's lattice (a = 4.891 Å), and is 6.7 Å thick, with its lowest 44% of atoms held and Si outermost. In rev-vdW-DF2 it had the lowest surface energy of 15 endings of 5 low-index faces that aren't polar, each in its smallest cell, at chemical potentials midway between those of the film's equilibria with its two neighbouring solids. In rev-vdW-DF2's tests of this slab with Cl, CO and an adatom, a finer k-mesh than the energies' moved an energy of adsorption by up to 0.008 eV (0.5%), a wider cell (where the site was the same) by 0.005 eV (0.3%), and more held layers by 0.05 eV (3.1%), where the percentages are of those energies' mean size.", "method": "Plane-wave PAW DFT in our DFT code. rev-vdW-DF2 made the structures and vibrations, from starts that learned potentials proposed, and r²SCAN+rVV10, optB88-vdW and RPBE are single points on those structures. optB88-vdW is close kin to rev-vdW-DF2, so their agreement shows little. RPBE has no dispersion, so it binds large fragments too weakly, to the slab and to each other. A star marks what is adsorbed. Energies are electronic, with no zero-point energy unless they say so. PET-MAD ran with D3 dispersion. The slab is Mo48Si24, with its lowest 32 atoms held, in a cell of 1.35 nm² by 25 Å, with a dipole correction. Its k-mesh is 2×2 shifted for structures and 3×3 shifted for energies, which are extrapolated from a Gaussian smearing of 0.2 eV. Each energy had a search for lower electronic states. rev-vdW-DF2's also tested for a magnet, and the other methods have spin only where it found one. In a bond or a structure the slab's atoms are marked (s) and the layer's (l), and z is from the slab's highest atom under the layer alone. Atoms count as bonded within 1.22 times the sum of their covalent radii plus 0.1 Å, and hollows of different stacking aren't told apart. Wavenumbers are with the slab held still, so by the reduced mass the stretch of a bond to one of its atoms is too low, by up to about half where that atom is much the lighter. The layer is held still too, so the stretch of a heavy atom's bond to one of its light atoms can be several times too low. The layer serves as the surface. Its atoms stay near their places in the lowest arrangement found in which all touch the slab, and none of the slab's moves by over about 1.8 Å. Each energy is taken against that layer alone. Whatever the equation names is added to the whole layer. Whether such a layer would form, or last at a process's temperature, isn't tested here. Each reactant and product is at its lowest found, in a cell of its own with the whole layer.", "the_layer_alone_in_rev-vdW-DF2": {"copies_by_their_bonds": {"Si to 1 Si": 7, "Si to 3 Mo and 2 Si": 5, "Si to 2 Mo and 2 Si": 4, "Si to 1 Mo": 3, "Si to 2 Mo and 1 Si": 2, "Si to 3 Mo and 1 Si": 2, "Si to 3 Mo and 3 Si": 1}, "contacts_of_bonding_length_between_copies": {"Si–Si": 40}}, "search": "The learned potential PET-MAD began 18 scans and 40 guesses with the bonds half made, and refined the lowest. DFT tried 2 of its lowest paths, and a lower one may exist. Moves between sites are taken to be faster than the step.", "known_errors": ["Against 15 barriers of small molecules on Ru, Rh, Ir and NiAl, derived from measurements (three are those of functionals that match molecular beams, one of them RPBE), the mean absolute error was 0.41 eV (46% of the mean size) in rev-vdW-DF2, 0.50 (55%) in r²SCAN+rVV10, 0.35 (39%) in optB88-vdW and 0.16 (18%) in RPBE. On average rev-vdW-DF2 put the 7 from the gas 0.56 eV (77%) too low, the 5 splittings on the surface 0.29 eV (31%) too low and the 3 recombinations 0.28 eV (22%) too high. In rev-vdW-DF2, 29 differences between them of over 0.2 eV (0.87 on average) were 58% off, and 86% had the right sign. So rev-vdW-DF2 missed our pass mark (0.2 eV and 25%, with differences under 50% off and 85% right in sign). RPBE met it. Trends between faces are barely tested. No measured case had a halogen, a precursor or a large ligand, or was on Mo or a silicide.", "In all 26 whole reactions that were checked against tabulated enthalpies (of metal halides, carbonyls and RuO₄), all four methods put the way from the gaseous precursor to the film too far uphill, by a mean 1.6 to 1.9 eV a molecule (47% to 57% of the mean size). Their spread doesn't show this error, and how it's shared among the steps is unknown.", "That check is of clean faces. Among spectators only two values were checked, water's binding among O on Ru and CO's barrier to burning among O on Rh (with 0.44 of a layer, against the measured 0.5), and the mean absolute error was 0.18 eV (20% of the mean size) in rev-vdW-DF2, 0.33 (37%) in r²SCAN+rVV10, 0.18 (21%) in optB88-vdW and 0.27 (30%) in RPBE. These are too few for a pass.", "A lower arrangement may exist. A fragment that is no step's reactant has seldom had such a start.", "Of 161 random states and tops on covered faces, a search twice as long from another seed found one lower by over 0.1 eV for 29 (18%), by 1.12 eV at most, and only a higher one for 25. It found one for 1 of the 2 that had none.", "In 14 random cases with no spin in the narrower cells, VASP's r²SCAN+rVV10 gave the saddles' heights over their two ends within 0.008 eV of this program's on average (1.0% of their mean size), and 0.04 eV at worst."], "outcome": "The top is a saddle that was converged on DFT's forces, with a negative curvature along its mode. DFT relaxations from its two sides gave the structures before and after it. Those could stop at 0.05 eV/Å, so either may be a shelf and no true minimum. It's the highest point of a path of several stages, not all of which DFT followed.", "top_above_the_reactants_eV": {"covered": {"r²SCAN+rVV10": 1.03, "optB88-vdW": 1.1, "RPBE": 1.36}, "clean": {"rev-vdW-DF2": 0.48, "r²SCAN+rVV10": 0.53, "optB88-vdW": 0.45, "RPBE": 0.42}}, "top_above_the_products_eV": {"covered": {"r²SCAN+rVV10": 2.69, "optB88-vdW": 2.3, "RPBE": 2.92}, "clean": {"rev-vdW-DF2": 0.8, "r²SCAN+rVV10": 0.9, "optB88-vdW": 0.77, "RPBE": 0.93}}, "reaction_energy_eV": {"covered": {"rev-vdW-DF2": -1.27, "r²SCAN+rVV10": -1.66, "optB88-vdW": -1.2, "RPBE": -1.56, "range": "0.46 eV, 32% of their mean size (0.46 eV without RPBE)", "signs": "agree"}, "clean": {"rev-vdW-DF2": -0.31, "r²SCAN+rVV10": -0.37, "optB88-vdW": -0.32, "RPBE": -0.51}}, "rates": {"about": "By transition-state theory, at kT/h over the highest in free energy of the top and the two sides, with no tunnelling, diffusion or count of equivalent paths. Where two fragments meet, a constant is per site, and is to be multiplied by both coverages. The adsorbate's atoms vibrate harmonically on a rigid slab, with imaginary modes and those under 50 cm⁻¹ raised to that, which understates the entropy of what is loosely bound. They leave out the layer's own vibrations and the entropy of its arrangements.", "°C": [200, 300, 400], "forward": {"rev-vdW-DF2_zero_point_change_to_the_top_eV": -0.01, "rev-vdW-DF2_prefactor_over_the_top_at_300_°C_per_s": "7.3e+12", "log10_rate_constant_per_s": {"rev-vdW-DF2": [1.4, 3.4, 4.8], "r²SCAN+rVV10": [2.1, 4.0, 5.3], "optB88-vdW": [1.3, 3.3, 4.8], "RPBE": [-1.5, 1.0, 2.8], "range": [3.6, 3.0, 2.5], "range_without_RPBE": [0.8, 0.7, 0.5]}}, "backward": {"rev-vdW-DF2_zero_point_change_to_the_top_eV": -0.02, "rev-vdW-DF2_prefactor_over_the_top_at_300_°C_per_s": "2.1e+12", "log10_rate_constant_per_s": {"rev-vdW-DF2": [-12.6, -8.2, -5.1], "r²SCAN+rVV10": [-16.1, -11.1, -7.6], "optB88-vdW": [-12.0, -7.7, -4.7], "RPBE": [-18.6, -13.1, -9.3], "range": [6.6, 5.4, 4.6], "range_without_RPBE": [4.1, 3.4, 2.9]}}}, "in_rev-vdW-DF2": {"apart": {"MoBr4*": "Mo to 5 Si; Br to 1 Si (×3)", "Si*": "Si to 3 Si", "MoBr3*": "Mo to 5 Si; Br to 1 Si (×2)", "SiBr*": "Si to 3 Si"}, "along_the_path": {"before": {"eV_against_the_top_on_the_structures_mesh": -0.04, "parting_Mo1–Br5_Å": 2.58, "forming_Br5–Si6_Å": 3.6, "bonded": "Mo to 4 Si; Br to 1 Si (×2); Si to 3 Si"}, "top": {"eV_against_the_top_on_the_structures_mesh": 0.0, "parting_Mo1–Br5_Å": 2.61, "forming_Br5–Si6_Å": 3.08, "bonded": "Mo to 4 Si; Br to 1 Si (×2); Si to 3 Si"}, "after": {"eV_against_the_top_on_the_structures_mesh": -0.44, "parting_Mo1–Br5_Å": 2.72, "forming_Br5–Si6_Å": 2.44, "bonded": "Mo to 4 Si; Br to 1 Si (×2); Si to 2 Si"}}, "at_the_top": {"bonds_to_the_slab_Å": {"Mo1–Si(l)": [2.43, 2.49, 2.56, 2.9], "Br3–Si(l)": [2.48], "Br4–Si(l)": [2.62], "Si6–Si(l)": [2.35, 2.42, 2.74]}, "own_bonds_Å": {"Mo1–Br2": 2.65, "Mo1–Br3": 2.66, "Mo1–Br4": 2.66, "Mo1–Br5": 2.61}, "bader_charge_e": -0.79, "bader_charges_e": {"Mo1": 0.8, "Br2": -0.47, "Br3": -0.48, "Br4": -0.46, "Br5": -0.48, "Si6": 0.31}, "work_function_eV": {"the_layer_alone": 4.65, "with_it": 5.09}, "wavenumbers_cm-1": "99i 25 42 49 69 78 80 94 99 109 122 140 147 205 218 234 247 281", "structure_Å": "Mo1 0.00 0.00 3.70; Br2 -1.62 1.92 4.57; Br3 1.83 -1.51 4.90; Br4 1.91 1.77 4.24; Br5 -1.68 -1.53 4.99; Si6 -4.36 -2.16 3.62; Si(l) 0.29 1.96 2.19; Si(l) -1.55 0.24 1.67; Si(l) 0.72 -2.73 3.06; Si(l) 0.77 -0.73 1.52; Si(l) -3.73 -0.17 2.56; Si(l) -2.95 -3.77 2.49; Si(l) -4.95 -1.71 0.98"}}, "notes": ["The equation's Si* is a further atom on the whole layer, which is often bound more weakly than the layer's own, and its coverage isn't the layer's. Handing the same piece to the layer's own atoms is another step, the plain splitting."], "doubts": ["Some of these results are doubtful; see the notes after them."], "notes_on_the_results": {"doubts": ["MoBr4* moves distant atoms of the slab or the layer by up to 0.65 Å, so its energy may include a change of the face itself.", "On PET-MAD 58 of 112 starts of MoBr4* on the clean face broke up, so it may split as it lands. Its state is only the lowest that stayed whole.", "Si* moves distant atoms of the slab or the layer by up to 0.57 Å, so its energy may include a change of the face itself.", "MoBr3* moves an atom of the slab or the layer by 1.16 Å, so it doesn't simply lie on the face as that was cut.", "In rev-vdW-DF2 1 of 4 starts of MoBr3* didn't stay as they were. The lowest of those became MoBr2* + Br*, 0.26 eV above the given state, which may be short-lived.", "SiBr* moves an atom of the slab or the layer by 1.34 Å, so it doesn't simply lie on the face as that was cut.", "Past the top the new bond has formed, but the products are still joined. DFT didn't follow the rest of the way, so the barrier may be too low."]}, "run_times": ["a search for a fragment's layers with the learned potential PET-MAD (104 atoms): 2,033 s on 16 vCPUs (AMD EPYC).", "anneals by molecular dynamics, and relaxations with a learned potential, and not DFT (96 atoms): 96 s on one shared H100.", "relaxations with a learned potential, and not DFT (96 atoms): 3 s on one shared H100.", "rev-vdW-DF2 relaxation of a slab in our DFT code, 5 runs (96 atoms): 106 to 278 s each on 16 vCPUs (AMD EPYC, Intel Xeon).", "rev-vdW-DF2 single point on a slab in our DFT code, with a search for lower electronic states, 3 runs (96 atoms): 51 to 782 s each on 16 vCPUs (AMD EPYC, Intel Xeon).", "a search for a fragment's poses with the learned potential PET-MAD (101 atoms): 2,067 s on 16 vCPUs (Intel Xeon).", "a search for a step's saddles with the learned potential PET-MAD (102 atoms): 2,346 s on 16 vCPUs (Intel Xeon).", "rev-vdW-DF2 search for a saddle and its ends in our DFT code, with the learned potential PET-MAD choosing the steps (102 atoms): 2,512 s on 16 vCPUs (AMD EPYC).", "r²SCAN+rVV10 single point on a slab in our DFT code, with a search for lower electronic states, 2 runs (96 to 102 atoms): 160 to 280 s each on 16 vCPUs (AMD EPYC).", "optB88-vdW single point on a slab in our DFT code, with a search for lower electronic states, 2 runs (96 to 102 atoms): 88 to 101 s each on 16 vCPUs (AMD EPYC, Intel Xeon).", "RPBE single point on a slab in our DFT code, with a search for lower electronic states, 2 runs (96 to 102 atoms): 44 to 63 s each on 16 vCPUs (AMD EPYC, Intel Xeon).", "rev-vdW-DF2 single point on a slab in our DFT code, with a search for lower electronic states (102 atoms): 468 s on 32 vCPUs (Intel Xeon).", "rev-vdW-DF2 force constants of an adsorbate by finite differences in our DFT code (102 atoms): 2,000 s on 16 vCPUs (Intel Xeon)."]}